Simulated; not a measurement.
{"formula": "NaHSO4", "space_group": "P2_1/c", "property": "Seebeck coefficient against doping and temperature", "of": {"carriers": "electrons"}, "method": {"name": "Boltzmann equation at a constant relaxation time, on HSE06's bands with spin–orbit coupling, as our own script fitted them to its levels and r²SCAN's", "program": "The DFT code and BoltzTraP2 26.3.1", "known_error": "In our only tests with gaps over 1 eV in r²SCAN, on three oxides and TiCoSb, whose gaps reach 2.2 eV, it fell short of all 14 measured coefficients, typically by a third. Our checks add no k-points between the lines that a note describes, so a value can occasionally be off by several times what they show, above all where many bands cross near an edge, as in a supercell."}, "notes": ["Each mass is that of one parabolic band with as many electrons and the same conductivity or Seebeck coefficient.", "The values without an axis are for grains of all orientations side by side. In so low a symmetry the axes are the conductivity's principal ones, which are found anew at each doping and temperature.", "While one sign of carrier conducts, the coefficient depends on how the relaxation time changes with energy, and not on its length. The second set of values has scattering in proportion to the density of states, which in doped crystals missed measurements by more, nearly always falling short, and sometimes had the wrong sign.", "The highest power factor is sought among the dopings of 10¹⁷ to 10²¹ per cm³ that give the coefficient the carriers' own sign, and leave the Fermi level within 0.5 eV of the gap.", "Doping only moves the Fermi level in the static crystal's bands, which is crude at 10²¹ per cm³. Phonon drag and polarons are left out, and whether the crystal can be so doped or so heated isn't calculated.", "The remaining notes are on the crystal's structure and ground state.", "The gap in r²SCAN is typically 20 to 30% too narrow, by our tests."], "caution": "Some of these results are doubtful; see the notes after them.", "structure": {"cell": {"a": 5.128, "b": 7.522, "c": 9.292, "beta": 113.06}, "sites": [["Na", "4e", 0.0132, 0.0059, 0.2968], ["H", "4e", 0.3885, 0.542, 0.6256], ["S", "4e", 0.4038, 0.2244, 0.0628], ["O", "4e", 0.2291, 0.1237, 0.5607], ["O", "4e", 0.2831, 0.067, 0.1323], ["O", "4e", 0.2983, 0.7447, 0.3349], ["O", "4e", 0.3641, 0.1698, 0.9038]], "relaxed_in": "r²SCAN", "starting_structure": "a calculated one from the Materials Project"}, "values": {"net_doping_per_cm3": [1e+18, 1e+19, 1e+20, 1e+21], "seebeck_coefficient_microvolt_per_K": {"300 K": [-415, -224, -74, null], "600 K": [-505, -309, -132, null], "900 K": [-558, -360, -174, null]}, "seebeck_coefficient_with_scattering_by_density_of_states_microvolt_per_K": {"300 K": [-372, -184, -50, null], "600 K": [-460, -265, -96, null], "900 K": [-511, -314, -133, null]}, "seebeck_coefficient_by_axis_microvolt_per_K": {"best conducting": {"300 K": [-416, -224, -74, null], "600 K": [-506, -310, -132, null], "900 K": [-558, -361, -175, null]}, "second": {"300 K": [-415, -223, -73, null], "600 K": [-504, -308, -132, null], "900 K": [-557, -360, -174, null]}, "third": {"300 K": [-415, -223, -73, null], "600 K": [-504, -308, -131, null], "900 K": [-557, -360, -174, null]}}, "conductivity_over_relaxation_time_1e18_per_ohm_m_s": {"300 K": [0.051, 0.51, 5.0, null], "600 K": [0.051, 0.5, 5.0, null], "900 K": [0.05, 0.5, 4.9, null]}, "conductivity_over_relaxation_time_by_axis_1e18_per_ohm_m_s": {"best conducting": {"300 K": [0.053, 0.53, 5.3, null], "600 K": [0.053, 0.53, 5.2, null], "900 K": [0.052, 0.52, 5.1, null]}, "second": {"300 K": [0.051, 0.51, 5.0, null], "600 K": [0.05, 0.5, 4.9, null], "900 K": [0.05, 0.49, 4.9, null]}, "third": {"300 K": [0.049, 0.49, 4.8, null], "600 K": [0.049, 0.48, 4.8, null], "900 K": [0.048, 0.47, 4.7, null]}}, "fermi_level_above_the_conduction_band_bottom_eV": {"300 K": [-0.06, 0.01, 0.14, null], "600 K": [-0.17, -0.05, 0.12, null], "900 K": [-0.31, -0.12, 0.1, null]}, "conductivity_mass_in_electron_masses": {"300 K": [0.55, 0.55, 0.56, null], "600 K": [0.56, 0.56, 0.57, null], "900 K": [0.57, 0.57, 0.58, null]}, "seebeck_mass_in_electron_masses": {"300 K": [0.54, 0.55, 0.55, null], "600 K": [0.55, 0.55, 0.55, null], "900 K": [0.55, 0.55, 0.55, null]}, "highest_power_factor_over_relaxation_time_1e10_W_per_m_K2_s": {"300 K": 3.1, "600 K": 8.6, "900 K": 16}, "doping_at_that_power_factor_per_cm3": {"300 K": 4e+19, "600 K": 9e+19, "900 K": 2e+20}, "seebeck_coefficient_at_that_power_factor_microvolt_per_K": {"300 K": -131, "600 K": -137, "900 K": -134}, "gap_of_these_bands_eV": 7.65}, "ground_state": {"method": "r²SCAN", "program": "dft", "energy_above_hull_meV_per_atom": 0, "magnetic_order": "none"}, "notes_on_the_results": {"notes": ["The bands are r²SCAN's, corrected by a fit to HSE06's own levels at 38 k-points. Near the edges the fit misses a point that is left out of it by about 1 meV, on average.", "The bands have a gap of 7.65 eV, against a gap of 6.46 eV in r²SCAN with spin–orbit coupling.", "Within 0.3 eV of their bottom, the conduction bands have minima at Γ (one valley).", "The sums count the calculated bands' states within 1.2 eV of the band edges, with BoltzTraP2's limit on the Fermi function's argument (fd._FD_XMAX) set to 60. For the second set, our script finds the mean squared velocity at each energy in bins of 0.005 meV, on up to eight randomly shifted k-meshes.", "BoltzTraP2 interpolated the bands from 321 k-points that symmetry leaves distinct, and misses further points near the edges by about 1 meV. The crystal's lattice planes lie up to 8.5 Å apart, so each k-point near a band edge was put on a line of 16 across the zone, at right angles to those planes. As a check, the sums were repeated with lines of half as many, and with a Fourier series that is smoother from one line to the next, each time with other random shifts. That changes the given tables of Seebeck coefficients and conductivities by 3% or less, with a coefficient's size taken as at least 86 μV/K and at most 500.", "A null Seebeck coefficient at one doping is where the Fermi level would lie over 0.5 eV beyond the gap, which wasn't calculated."]}, "run_times": {"this_property": ["r²SCAN+SOC single point with band energies, 5 runs (28 atoms, 36 k-points): from 12 s (bands at 4 k-points) to 54 s (bands at 73 k-points) on 16 vCPUs (AMD EPYC), summing to 2.1 min.", "Gaussian-process model of a hybrid's correction to the bands, 3 runs: 1 to 2 s each on 4 vCPUs (AMD EPYC), summing to 4 s.", "HSE06+SOC single point with band energies, 3 runs (28 atoms, 18 k-points, light settings): from 53 s to 76 s (both of those: bands at 9 k-points) on 32 vCPUs (AMD EPYC), summing to 3.1 min.", "r²SCAN+SOC single point with band energies, 3 runs (28 atoms, 36 k-points): from 62 s (bands at 75 k-points) to 3.4 min (bands at 74 k-points) on 16 vCPUs (Intel Xeon), summing to 5.9 min.", "BoltzTraP2, band interpolation and Boltzmann transport, 3 runs (28 atoms, 14 bands): from 25 s to 29 s (both of those: 321 irreducible k-points) on 4 vCPUs (Intel Xeon), summing to 81 s.", "BoltzTraP2, band interpolation and search for valleys (28 atoms, 14 bands, 103 irreducible k-points): 2 s on 4 vCPUs (Intel Xeon).", "Together these used 3.9 vCPU-hours."]}}